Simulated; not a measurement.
{"formula": "CaLaAgF6", "space_group": "P3", "property": "dielectric response", "method": {"name": "r²SCAN perturbation theory, at 0 K", "program": "dft"}, "notes": ["The indices and the reflectance, at normal incidence, hold well below the gap and above the vibrations, and the polarisability is by Clausius and Mossotti's relation. A single permittivity is a mean over directions, and the single index and the reflectance follow from the mean electronic permittivity. The principal indices are listed lowest first, and the birefringence is their spread.", "Tensors have x along a and y in the plane of a and b, and a Born tensor is that of the atom at its site's listed position, with a row for each direction of the field. An element's sites are numbered in the structure's order.", "The listed frequencies are harmonic, at Γ and transverse, with each degenerate set given once. Stability away from Γ wasn't calculated.", "The remaining notes are on the crystal's structure and ground state.", "r²SCAN puts Cu's and Ag's filled d levels too high, so such a compound's gap is typically 1 to 2 eV too narrow, and can close."], "caution": "Some of these results are doubtful; see the notes after them.", "structure": {"cell": {"a": 6.218, "c": 3.694}, "sites": [["Ag", "1a", 0, 0, 0], ["Ca", "1b", "1/3", "2/3", 0.398], ["La", "1c", "2/3", "1/3", 0.8902], ["F", "3d", 0.0885, 0.6808, 0.8964], ["F", "3d", 0.3902, 0.0828, 0.3924]], "relaxed_in": "r²SCAN", "starting_structure": "a calculated one, made by putting other elements into a structure from the Materials Project or the Crystallography Open Database and relaxing it with the learned potential PET-OMat"}, "values": {"static_permittivity": null, "electronic_permittivity": 2.69, "ionic_permittivity": null, "refractive_index": 1.64, "principal_refractive_indices": [1.638, 1.638, 1.647], "birefringence": 0.008, "reflectance_below_the_gap": 0.059, "electronic_polarisability_Å3_per_formula_unit": 10.7, "static_permittivity_tensor": null, "electronic_permittivity_tensor": [[2.68, 0, 0], [0, 2.68, 0], [0, 0, 2.71]], "born_charges_e": [{"site": "Ag", "mean": 1.31, "tensor": [[1.44, 0.04, 0], [-0.04, 1.44, 0], [0, 0, 1.03]]}, {"site": "Ca", "mean": 2.48, "tensor": [[2.46, 0.02, 0], [-0.02, 2.46, 0], [0, 0, 2.51]]}, {"site": "La", "mean": 4.0, "tensor": [[3.88, -0.03, 0], [0.03, 3.88, 0], [0, 0, 4.24]]}, {"site": "F1", "mean": -1.27, "tensor": [[-1.38, -0.18, 0.03], [-0.17, -1.39, -0.05], [0.04, -0.07, -1.02]]}, {"site": "F2", "mean": -1.33, "tensor": [[-1.11, -0.22, -0.09], [-0.21, -1.3, -0.03], [-0.09, -0.02, -1.57]]}], "infrared_active_frequencies_cm-1": [17, 114, 142, 173, 202, 215, 218, 227, 233, 265, 268, 276, 293, 326, 356, 396], "permittivity_that_each_adds": null, "other_optical_frequencies_cm-1": [], "highest_polar_longitudinal_frequency_cm-1": 426}, "ground_state": {"method": "r²SCAN", "program": "dft", "energy_above_hull_meV_per_atom": 15, "magnetic_order": "none"}, "notes_on_the_results": {"notes": ["The static permittivity is too unsure to count as a result. A polar vibration, at 17 cm⁻¹, is too near zero to tell whether the crystal would distort, since for such a vibration a real frequency under 20 cm⁻¹ can't be told from an imaginary one. As calculated, the static permittivity would be 8.92 in the plane of a and b and 24.4 along c, with a mean of 14.1. The polar vibrations' mean frequency, weighted by what each adds and taken over inverse squares, is only roughly 26 cm⁻¹.", "The lowest optical vibration's kinetic energy is 73% Ag and 15% La, and the highest one's 100% F."], "on_the_method": {"known_error": "In our tests against measurements, in r²SCAN, electronic permittivities under 5, in transition metals' compounds, were typically 10% off (4 crystals)."}}, "run_times": {"this_property": ["r²SCAN DFPT Γ-point phonons, permittivity and Born charges with their ground state (9 atoms, 72 k-points, further k-points of its own for the field's response): 23 s on 16 vCPUs (AMD EPYC)."]}}